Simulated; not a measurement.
{"formula": "Mn(OH)Br", "space_group": "P6_3mc", "property": "Bader charges", "method": {"name": "r²SCAN+U+rVV10 (U = 1.7 eV on Mn), with Bader's analysis of the density", "program": "our DFT code", "known_error": "In our tests on over 100 crystals, our DFT code's and VASP's mean charges of an element differed by 0.01 e in the median, and by about 0.3 e at most, in perchlorates, where our DFT code's match a calculation with all the electrons."}, "notes": ["A Bader charge is not an oxidation state: in a salt it's usually smaller, and in an alloy it also counts how the atoms share the space.", "Our own script averages the atoms' charges, and gives any maximum of the density on a bond between two like atoms of a non-metal or metalloid to those atoms.", "The remaining notes are on the crystal's structure and ground state.", "In our tests on oxides of divalent Mn or Ni, the gap in r²SCAN with a U was mostly too narrow, by up to 1.8 eV.", "r²SCAN+U+rVV10 can choose the wrong magnetic order, or give one to a crystal that really has none."], "caution": "The crystal's structure or ground state is in some doubt; see the notes after the results.", "structure": {"cell": {"a": 3.596, "c": 10.462}, "sites": [["Mn", "2b", "1/3", "2/3", 0], ["O", "2a", 0, 0, 0.0676], ["H", "2a", 0, 0, 0.1604], ["Br", "2b", "1/3", "2/3", 0.326]], "relaxed_in": "r²SCAN+U+rVV10 (U = 1.7 eV on Mn)", "starting_structure": "a calculated one from the Alexandria database"}, "values": {"mean_charges_e": {"Mn": 1.48, "O": -1.35, "H": 0.58, "Br": -0.72}, "mean_basin_volumes_Å3": {"Mn": 11.5, "O": 15.6, "H": 2.1, "Br": 29.4}}, "ground_state": {"method": "r²SCAN+U+rVV10", "program": "our DFT code", "energy_above_hull_meV_per_atom": 36, "magnetic_order": "antiferromagnetic"}, "notes_on_the_results": {"notes": ["The remaining notes are on the crystal's structure and ground state.", "The crystal lies 36 meV per atom above another structure of this formula, one from our own calculations in space group C2/m.", "In rougher runs, whose k-points may differ, another magnetic order lies only 1.0 meV per Mn above the one that is given, and has a gap in r²SCAN+U+rVV10 that is about 0.3 eV wider."]}, "run_times": {"this_property": ["Our DFT code, r²SCAN+U+rVV10 single point with Bader charges (8 atoms, 576 k-points, spin-polarised): 19 s on 16 vCPUs (Intel Xeon)."]}}